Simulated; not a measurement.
{"formula": "Sc5NbGa6", "space_group": "C2/m", "property": "magnetic ground state among collinear orders", "method": {"name": "r²SCAN", "program": "dft", "known_error": "On metals with no moment on V to Ni or in an f shell in our tests, it told rightly whether a magnet has a net moment or is an antiferromagnet in 4 of 7, gave moments to 7 of 18 that have no magnetic order, and made weak magnets' moments several times too large. Its competing phases and elements may have used any of our builds. Put on one zero, their energies agreed within 0.13 meV per atom in nine of ten, but about one magnetic run in fifty ended in another state."}, "notes": ["The moments are spins alone, and a site's is that within a sphere whose radius is about 0.4 of its atom's shortest bond.", "A label such as Sc1 counts that element's sites, in the structure's order."], "caution": "Some of these results are doubtful; see the notes after them.", "values": {"magnetic_order": "antiferromagnetic", "kind_of_order_is_decided_in_this_method": false, "net_moment_μB_per_formula_unit": 0.0, "site_moments_μB": {"Sc1": [0.14, -0.14], "Sc2": [0.31, -0.31], "Sc3": [0.22, -0.22]}, "list_of_orders": [{"order": "the ground state's order (spins opposed in none of the Sc2–Sc3 pairs at 3.09 Å, all at 3.81 Å and all of the Sc3–Sc3 pairs at 5.07 Å)", "energy_meV_per_magnetic_atom": -0.6}, {"order": "parallel spins (0.1 μB on Nb)", "energy_meV_per_magnetic_atom": 0}, {"order": "spins opposed in none of the Sc2–Sc3 pairs at 3.09 Å, all at 3.81 Å and none of the Sc3–Sc3 pairs at 5.07 Å", "energy_meV_per_magnetic_atom": 3.4}]}, "structure": {"cell": {"a": 14.512, "b": 6.015, "c": 4.984, "beta": 94.26}, "sites": [["Sc", "2a", 0, 0, 0], ["Sc", "4i", 0.1691, 0, 0.6843], ["Sc", "4i", 0.332, 0, 0.319], ["Nb", "2b", 0, 0.5, 0], ["Ga", "4h", 0, 0.2594, 0.5], ["Ga", "8j", 0.16, 0.2553, 0.1828]], "relaxed_in": "r²SCAN", "starting_structure": "a calculated one from the Alexandria database"}, "ground_state": {"method": "r²SCAN", "program": "dft", "energy_above_hull_meV_per_atom": 84}, "notes_on_the_results": {"notes": ["By their coarse meshes of k-points, the list's energies can be several meV off.", "The magnetic order is undecided, since the lowest states are too close to rank with confidence. One of them has a net moment of 1.6 μB per formula unit, and the values are for another. Spins are parallel out to 3.09 Å, and opposed in all of the Sc2–Sc3 pairs at 3.81 Å and in none of the Sc2–Sc2 pairs at 4.31 Å. DFT often gives a metal weak moments that the real one lacks, so this one's may not be real.", "This is the lowest state found from 24 collinear starts. The list's distances and energies, per magnetic atom, are from rougher runs with fewer k-points, on the structure relaxed from parallel spins. With the full k-points, and relaxed only where that promised a gain, this state lies 0.3 meV per magnetic atom below parallel spins. Relaxing this order promised next to no gain, so its structure is the one to which the parallel start relaxed. The list leaves out further states, from +4.5 up. The atoms that count as magnetic here are 4/5 of the Sc."]}}